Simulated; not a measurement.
{"series": "Scattering at Cu(100), with one point defect in a cell", "what_changes": "the defect", "about": "These values are gathered from the members' own records, and the series may have further members that aren't given here. A pair of members is compared in the methods that have both. The methods disagree on it if two put it in opposite orders, each by more than any stated margin, and it's otherwise too close to tell if one is within that margin. Signs are counted likewise. A percentage is null where the mean size is within the margin. Agreement between methods doesn't show that they're right.", "quantities": [{"quantity": "drift_lost", "methods_and_checks": ["Plane-wave PAW DFT in the DFT code gave the probabilities with which the face reflects each Bloch state at the Fermi level of a half-infinite crystal into each other one. Boltzmann's equation then gave what that costs a current along the face, with the crystal's own band velocities and one mean free path for all states. Nothing is fitted. Structures were relaxed in r²SCAN (with rVV10 under a sheet), in cells about 1 nm wide, but for steps and ordered layers. A learned potential first relaxed any defects and roughness, and annealed or melted any cover that was laid at random, which may have ordered. All methods share those structures. Faces and their endings were chosen by their geometry, and not by their energies. drift_lost is 0 for a face that keeps every electron's velocity along it, and 1 for a diffuse one, and it passes 1 where electrons are turned back. One minus it is the specularity that gives a thick film the same resistivity under Fuchs' boundary condition on this crystal's own Fermi surface. That isn't the one that the free-electron formula would fit, nor the share that keeps its wavevector. The added resistivity times the thickness is for one such face on a film that is much thicker than the mean free path, and doesn't depend on that path. Both are means over the current's directions in the face, unless one is named. A point defect's cross-section is the rise in drift_lost over the flat bare face's, times the area for each defect. The atoms are frozen. Left out are roughness on scales beyond the cell, any conduction by surface states or by a covering layer itself, collisions while an electron lingers at the face, and a thin film's own quantised bands. This method missed its lab check. The main method differed from 14 measured rises in resistivity of thin single-crystal films, of 6 elemental metals, by a factor of 1.8 on average (all too low), with a guessed roughness or cover and the other face diffuse. In the one magnet it was over fourfold too low. It differed from 12 measured effects of covering or roughening a face by a factor of 2.0 on average, and on differences between one metal's covers did hardly better than predicting none. Nearly all of those measurements are from one laboratory. No compound has a firm check. Earlier calculations of scattering at faces missed too. For adsorbates in eight small cells, a cutoff of 570 eV, a thicker slab and a denser self-consistent mesh each moved drift_lost by at most 1.5%, four times the summed k-points by at most 3% (but one bare face's by 7%), and a deeper and finer relaxation by at most 6%. Cells 1.5 times as wide moved it by at most 3% for four rough faces and by +13% for an oxidised one, and raised four lone adsorbates' cross-sections by 0 to 23%. A smearing of 0.2 eV can itself change a face's reflections. Quantum wave packets, in tight-binding models fitted to DFT, were run on wide unrelaxed films 4 to 10 nm thick, with a lifetime of 15 fs. Their rise over the bulk's resistivity was the following multiple of this model's for the same finite film: 1.07 to 1.4 for rough Cu(111) and Cu(100), 1.4 to 1.6 for rough Rh(111), 1.6 to 2.4 for rough Mo(100), 0.8 to 0.9 for flat Cu(111), 1.2 to 1.3 for flat Rh(111), and 1.6 to 1.9 for flat Mo(100). On flat Cu(100) they gave a rise of 2 to 4%, where this model gives under 0.5%."], "members": [{"member": "flat and bare", "r²SCAN": 0.006, "PBEsol": 0.006, "LAK": 0.007}, {"member": "one adsorbed Al in the cell", "note": "It has one in each 102 Å².", "r²SCAN": 0.338, "PBEsol": 0.321, "LAK": 0.34}, {"member": "one adsorbed Cl in the cell", "note": "It has one in each 102 Å².", "r²SCAN": 0.182, "PBEsol": 0.182, "LAK": 0.185}, {"member": "one adsorbed Co in the cell"}, {"member": "one adsorbed Cu in the cell", "note": "It has one in each 102 Å².", "r²SCAN": 0.149, "PBEsol": 0.149, "LAK": 0.152}, {"member": "one adsorbed F in the cell", "note": "It has one in each 102 Å².", "r²SCAN": 0.163, "PBEsol": 0.16, "LAK": 0.168}, {"member": "one adsorbed H in the cell", "note": "It has one in each 102 Å².", "r²SCAN": 0.192, "PBEsol": 0.183, "LAK": 0.196}, {"member": "one adsorbed N in the cell", "note": "It has one in each 102 Å².", "r²SCAN": 0.605, "PBEsol": 0.601, "LAK": 0.608}, {"member": "one adsorbed O in the cell", "note": "It has one in each 102 Å².", "r²SCAN": 0.374, "PBEsol": 0.371, "LAK": 0.379}, {"member": "one adsorbed Ru in the cell"}, {"member": "one adsorbed S in the cell", "note": "It has one in each 102 Å².", "r²SCAN": 0.387, "PBEsol": 0.39, "LAK": 0.386}, {"member": "one adsorbed Si in the cell", "note": "It has one in each 102 Å².", "r²SCAN": 0.524, "PBEsol": 0.51, "LAK": 0.532}, {"member": "one adsorbed Ta in the cell", "note": "It has one in each 102 Å².", "r²SCAN": 0.661, "PBEsol": 0.633, "LAK": 0.665}, {"member": "one adsorbed Ti in the cell"}, {"member": "one of its outermost Cu atoms missing from the cell", "note": "It has one in each 102 Å².", "r²SCAN": 0.173, "PBEsol": 0.165, "LAK": 0.178}]}]}